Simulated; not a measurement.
{"formula": "RbAg3S2", "space_group": "C2/m", "property": "point defect", "of": {"defect": "F on S's site", "site": ["S", "4i", 0.1967, 0, 0.704]}, "method": {"name": "r²SCAN supercell at one k-point, searched from several starting structures in PBEsol, corrected for its size, and set against HSE06's band edges", "program": "VASP 6.6.1, with our DFT code for the band edges and the permittivity, and pydefect 0.10.1 for the correction"}, "notes": ["F₂ is taken as no richer than at 1000 K and 1 bar, and all else is at 0 K.", "The remaining notes are on the crystal's structure and ground state.", "r²SCAN puts Cu's and Ag's filled d levels too high, so such a compound's gap is typically 0.6 to 1.1 eV too narrow, and can close."], "caution": "Some of these results are doubtful; see the notes after them.", "structure": {"cell": {"a": 16.073, "b": 4.298, "c": 8.858, "beta": 114.34}, "sites": [["Rb", "4i", 0.1329, 0, 0.0414], ["Ag", "4i", 0.0604, 0, 0.4054], ["Ag", "4i", 0.3111, 0, 0.5865], ["Ag", "4i", 0.4025, 0, 0.3493], ["S", "4i", 0.1967, 0, 0.704], ["S", "4i", 0.4805, 0, 0.773]], "relaxed_in": "r²SCAN", "starting_structure": "a calculated one from the Materials Project"}, "values": {"host_band_gap_eV": 1.15, "stable_charges": [1, -1], "transition_levels": [{"charges": "+1/-1", "above_valence_band_eV": 0.62, "below_conduction_band_eV": 0.53}], "formation_energy_with_fermi_level_at_valence_band_top_eV": {"+1": 0.94, "0": 1.68, "-1": 2.18}, "formation_energy_with_fermi_level_in_mid_gap_eV": 1.52, "growth_for_these_energies": {"favours_the_defect": "most", "chemical_potentials_from_elements_at_0_K_eV": {"F": -3.92, "S": -0.6}, "in_equilibrium_with": ["the phases into which the crystal would decompose, in its place", "elemental Ag", "solid RbAgS from Alexandria", "solid RbF from the Materials Project"]}}, "ground_state": {"method": "r²SCAN", "program": "our DFT code", "energy_above_hull_meV_per_atom": 9, "magnetic_order": "none"}, "notes_on_the_results": {"notes": ["Charges from +1 to −1 were calculated, in a supercell of 48 atoms whose images lie 9.8 Å apart. There, at one mean-value k-point, away from Γ, VASP relaxed 13 defect structures with PBEsol, and then, with r²SCAN, the best at each charge that the defect held. A relaxation stops, often at its first step in the second functional, once it is predicted to gain under 4 meV more in the first or 8 meV in the second, and that gain is counted. One that runs out of steps may have up to 50 meV left. The size correction (after Kumagai and Oba) uses a static permittivity of 10.2 to 16.2 by axis. Of two sites it is on the one that is lowest at a charge of +1, by 0.05 eV in PBEsol. Its other charges were started only there, and on another site its levels may differ.", "Aligned by the mean electrostatic potential, HSE06's valence-band top lies 0.45 eV below r²SCAN's, and its conduction-band bottom 0.13 eV above r²SCAN's, whose gap is 0.57 eV with the supercell's settings. Unless it is said below, a deep level stays put while those edges move, so its depth changes by that edge's shift.", "The level (+1/−1) takes more than one electron at once (negative U), and there the charge 0 lies 0.12 eV higher.", "At a charge of +1, it has 1 Ag at 2.37 Å and 3 Rb at 2.82 Å, where S had 6 Ag at 2.46 to 3.32 Å and 2 Rb at 3.48 Å (of which 5 Ag are now 3.32 to 3.97 Å away), and lies 0.8 Å off the site. At a charge of −1, it has 1 Ag at 2.20 Å and 3 Rb at 2.67 Å, where S had 6 Ag at 2.46 to 3.32 Å and 2 Rb at 3.48 Å (of which 5 Ag are now 3.79 to 4.80 Å away), and lies 2.0 Å off the site, and one Ag atom has moved 2.1 Å towards the defect's site.", "These energies put the crystal 9 meV per atom above its competing phases of other formulas, which is within the functional's error, so it is taken as level with them, which narrows the chemical potentials' range or fixes them.", "The following capture's numbers are only for information, and aren't settled, since its level may in truth be shallow. At a charge of 0 the defect can capture an electron from the conduction-band bottom, which frees 0.64 eV. The atoms then move, by 19.3 amu^½ Å in mass-weighted distance, and give 0.52 eV to phonons, so the emission peaks at 0.12 eV. Of that relaxation, 0.14 eV is the correction for the cell's size, mostly for the ions' polarisation beyond it. The motion and its forces are only those within the cell. By the forces that set off that motion, the phonons' mean energy is 18 meV, and so the Huang–Rhys factor is 29. That makes the band 0.23 eV wide at half its height in the cold, and 0.39 eV at 300 K. The two states' parabolas cross 0.01 eV up, which is the classical barrier to capture without light. Any error in HSE06's gap passes into these energies. This capture is at the level (0/−1), 0.50 eV above the valence-band top and 0.64 eV below the conduction-band bottom. That isn't among the levels above, since the state at a charge of 0 misses being stable by 0.12 eV where it comes nearest. In that state, with one unpaired electron and 63% of the atoms' spin on two S, four Ag and one F, it has 1 Ag at 2.37 Å and 3 Rb at 2.74 to 2.77 Å, where S had 6 Ag at 2.46 to 3.32 Å and 2 Rb at 3.48 Å (of which 5 Ag are now 3.06 to 4.16 Å away), and lies 1.1 Å off the site.", "Not every starting structure settled in the search for a distortion that traps an electron at a charge of +1, so a lower state at a charge of 0 may have been missed.", "At a charge of −1 it has moved so far that it is really an interstitial beside a vacancy. Only the nearest neighbours are listed, so longer bonds may be left out.", "The remaining notes are on the crystal's structure and ground state.", "Another structure of this formula, one from OQMD in space group P-3m1, lies 6 meV per atom below the crystal."], "on_the_method": {"known_error": "Twenty donors' levels were 0.15 eV from measured ones on average, but the seven deeper than 0.1 eV were 0.4 off and the worst 1.4; formation energies were 0.5 eV off for Schottky and Frenkel pairs, nearly all in halides, and a like calculation of neutral oxygen vacancies was 0.8 eV off."}}, "run_times": {"this_property": ["Our DFT code, r²SCAN single point (12 atoms, 36 k-points): 8 s on 4 vCPUs (AMD EPYC).", "Our DFT code, HSE06 single point with band energies (12 atoms, 60 k-points, bands at 3 k-points): 2.3 min on 16 vCPUs (AMD EPYC).", "Our DFT code, r²SCAN single point with band energies (12 atoms, 80 k-points, bands at 4 k-points): 14 s on 4 vCPUs (AMD EPYC).", "Our DFT code, r²SCAN DFPT Γ-point phonons, permittivity and Born charges with their ground state (12 atoms, 144 k-points, 576-point k-mesh for the density and further k-points of its own for the field's response): 3.9 min on 16 vCPUs (AMD EPYC).", "pydefect, finite-size charge corrections, 14 runs: 2 to 3 s each on 4 vCPUs (AMD EPYC), summing to 31 s.", "Its runs, timed or not, include those on the perfect crystal, and any on an element, but not those behind its hull of competing phases."]}}